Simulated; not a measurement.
{"formula": "SrNi5Sb2", "space_group": "Immm", "property": "electric field gradients and quadrupole couplings", "method": {"name": "r²SCAN", "program": "our DFT code", "known_error": "In our tests on 74 crystals, 83 quadrupole couplings of various elements lay typically 10% from the measured ones, and within 25% four times in five, though small ones can be far off."}, "notes": ["The gradients are for atoms at rest. Vzz is the tensor's principal value of largest size. A coupling is the size of eQVzz/h, for the isotope's tabulated quadrupole moment Q (Stone, IAEA, INDC(NDS)-0833, 2021). A site's number counts its element's sites in the structure's order.", "Spin–orbit coupling is left out, which can move the gradients at and beside Sb. In our tests it moved some heavy elements' by next to nothing, and Bi's in Bi₂Se₃ by over half."], "caution": "Some of these results are doubtful; see the notes after them.", "values": {"sites": {"Sr": {"Vzz_1e21_V_per_m2": 4.35, "asymmetry": 0.4, "isotope": "87Sr", "quadrupole_coupling_size_MHz": 32.0, "highest_NQR_line_MHz": 5.27}, "Ni1": {"Vzz_1e21_V_per_m2": 0.86, "asymmetry": 0.44, "isotope": "61Ni", "quadrupole_coupling_size_MHz": 3.39, "highest_NQR_line_MHz": 1.75}, "Ni2": {"Vzz_1e21_V_per_m2": -0.74, "asymmetry": 0.19, "isotope": "61Ni", "quadrupole_coupling_size_MHz": 2.91, "highest_NQR_line_MHz": 1.46}, "Sb": {"Vzz_1e21_V_per_m2": -9.79, "asymmetry": 0.73, "Vzz_axis": "along c (towards a neighbouring Ni)", "isotope": "121Sb", "quadrupole_coupling_size_MHz": 129, "highest_NQR_line_MHz": 35.5}}}, "structure": {"cell": {"a": 3.966, "b": 6.71, "c": 10.02}, "sites": [["Sr", "2a", 0, 0, 0], ["Ni", "2d", 0.5, 0, 0.5], ["Ni", "8l", 0, 0.1767, 0.375], ["Sb", "4j", 0.5, 0, 0.2554]], "relaxed_in": "r²SCAN", "starting_structure": "a guess, made by putting other elements into a known structure and scaling its cell"}, "ground_state": {"method": "r²SCAN", "program": "our DFT code", "energy_above_hull_meV_per_atom": 175, "magnetic_order": "none"}, "notes_on_the_results": {"notes": ["By Löwdin's projections, Sb's p orbital along the axis of Vzz holds 1.27 electrons, and the two across it 1.22 each on average. These counts move charge from anions to cations, so they compare only between sites with like neighbours, and to about 0.03 electron. In our tests an imbalance of under 0.2 electron followed the gradient poorly.", "The gradient at Ni1 and Ni2 is less sure than the known error says. In our repeats of gradients over 0.3 × 10²¹ V/m² that passed our other checks, our DFT code's and VASP's sizes differed by over a quarter at 17 of 48 sites of Ni and 12 of 44 of Ir, against 4% of all others.", "At Sr, Ni1 and Ni2, a coarser mesh of k-points may change the gradient by up to a quarter, or by 0.04 × 10²¹ V/m² where it is small."]}, "run_times": {"this_property": ["Our DFT code, r²SCAN single point with electric field gradients, 2 runs (8 atoms): 16 s (1,536 k-points) and 30 s (3,072 k-points) on 16 vCPUs (AMD EPYC).", "Our DFT code, r²SCAN single point (8 atoms, 675 k-points): 33 s on 4 vCPUs (AMD EPYC).", "Together these used 14 vCPU-minutes."]}}